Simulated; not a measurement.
{"formula": "Ca6AuZn5", "space_group": "Cmmm", "property": "Mössbauer parameters", "of": {"nucleus": "197Au"}, "method": {"name": "r²SCAN", "program": "dft", "known_error": "Those of linear gold(I) were 11 to 38% too small, and those of square-planar gold(III) up to 1.9 mm/s off, most of all where the measured one is near zero."}, "notes": ["Spin–orbit coupling is left out, which can move the gradients at and beside Au. In our tests it moved some heavy elements' by next to nothing, and Bi's in Bi₂Se₃ by over half.", "The line was fitted to shifts from −1.47 to +2.45 mm/s, so one outside that range may be further off."], "structure": {"cell": {"a": 5.148, "b": 15.485, "c": 7.28}, "sites": [["Ca", "4k", 0, 0, 0.245], ["Ca", "8n", 0, 0.3358, 0.2487], ["Au", "2b", 0.5, 0, 0], ["Zn", "2c", 0.5, 0, 0.5], ["Zn", "4i", 0, 0.1745, 0], ["Zn", "4j", 0, 0.1667, 0.5]], "relaxed_in": "r²SCAN", "starting_structure": "a calculated one from the Alexandria database"}, "values": {"sites": {"Au": {"isomer_shift_mm_per_s": null, "quadrupole_splitting_mm_per_s": -0.39, "Vzz_1e21_V_per_m2": -3.6, "asymmetry": 0.24, "Vzz_axis": "along c"}}}, "ground_state": {"method": "r²SCAN", "program": "dft", "energy_above_hull_meV_per_atom": 45, "magnetic_order": "none"}, "notes_on_the_results": {"notes": ["The parameters are for atoms at rest. Velocities are for the γ ray of 77.3 keV. The splitting has the sign of eQVzz, for the ground level's tabulated quadrupole moment Q of +547 mb (Stone, IAEA, INDC(NDS)-0833, 2021).", "At Au the isomer shift comes out as +6.35 mm/s.", "At Au, a coarser mesh of k-points changes the quadrupole splitting by 0.02 mm/s.", "By Löwdin's projections in the DFT code, Au's d orbitals hold 9.70 electrons, and dxy + dx²−y² − (dxz + dyz)/2 − dz² is 0.00, with z along the axis of Vzz. These counts move charge from anions to cations, so they compare only between sites with like neighbours, and to about 0.03 electron. A positive imbalance makes Vzz more positive, but uneven p orbitals, which aren't counted, often outweigh it.", "The isomer shift is against a source in Pt, from the density at the nucleus by a straight line that is fitted to the measured shifts of 12 sites. It misses those by nearly a fifth of their range, so the shift isn't given as a value."]}, "run_times": {"this_property": ["r²SCAN single point with electric field gradients (12 atoms, 648 k-points): 67 s on 4 vCPUs (Intel Xeon).", "r²SCAN single point with electric field gradients on a coarser k-mesh as a check (12 atoms, 320 k-points): 70 s on 4 vCPUs (Intel Xeon).", "r²SCAN single point (12 atoms, 320 k-points): 16 s on 16 vCPUs (AMD EPYC).", "Together these used 13 vCPU-minutes."]}}